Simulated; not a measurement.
{"formula": "Sn(SeO3)2", "space_group": "Pa-3", "property": "phonon spectrum", "method": {"name": "harmonic phonons by finite displacements in r²SCAN", "program": "The DFT code for the forces and phonopy 4.13 for the interpolation, with our own scripts for the force constants and sums", "known_error": "In our tests of r²SCAN on insulators without moments, the highest optical frequency at Γ, without any longitudinal shift, was typically 1.3% from the measured one (91 crystals) and the entropy at 298 K 1.2% (62), with nine in ten within about 6 and 4%, but one soft polar mode was 30% too low."}, "notes": ["The force constants are from frozen waves at 4 distinct wavevectors, on a superlattice that is at least 16 Å across.", "The LO–TO splitting is from Born charges and ε∞ found by perturbation theory with r²SCAN.", "The sums over the modes are given whether or not the crystal survives to each temperature, and leave out anharmonicity and thermal expansion.", "An instability between the calculated wavevectors could be missed, as could a weak one to a uniform strain.", "The Debye temperature is that of a Debye spectrum with the same mean frequency, and can lie far from the usual one, which rests on the sound waves.", "The dispersion's lines are in the reciprocal axes of the conventional cell, and run from Γ up to the wave that doubles the primitive cell. A point with * is interpolated, which is least sure for the lowest branches, and can make a real mode imaginary. At ζ = 0 the longitudinal modes have their shift for that direction. Only the lowest and the highest modes are listed, and … stands for the rest.", "The values leave out spin–orbit coupling.", "The remaining notes are on the crystal's structure and ground state.", "The gap in r²SCAN is typically 20 to 30% too narrow, by our tests."], "values": {"has_imaginary_modes": false, "highest_frequency_cm-1": 876, "optical_frequencies_at_gamma_cm-1": [47, 47, 47, 69, 69, 76, 76, 76, 93, 94, 101, 101, 101, 122, 122, 122, 128, 128, 128, 129, 129, 129, 131, 165, 165, 168, 168, 168, 175, 175, 175, 181, 181, 181, 191, 192, 192, 225, 237, 237, 237, 238, 238, 265, 265, 265, 267, 267, 267, 274, 274, 279, 279, 279, 291, 291, 291, 430, 430, 430, 431, 431, 434, 434, 434, 468, 468, 468, 473, 473, 482, 482, 482, 536, 547, 547, 547, 559, 563, 563, 563, 677, 677, 677, 680, 680, 726, 726, 726, 731, 731, 738, 738, 738, 832, 832, 832, 859, 864, 864, 864, 866, 866, 866, 876], "frequencies_at_zone_boundary_cm-1": {"M": [31, 31, 31, 31, 73, 73, 73, 73, 85, 85, 85, 85, 101, 101, 101, 101, 117, 117, 117, 117, 130, 130, 130, 130, 144, 144, 144, 144, 161, 161, 161, 161, 179, 179, 179, 179, 199, 199, 199, 199, 208, 208, 208, 208, 264, 264, 264, 264, 268, 268, 268, 268, 283, 283, 283, 283, 293, 293, 293, 293, 440, 440, 440, 440, 445, 445, 445, 445, 460, 460, 460, 460, 464, 464, 464, 464, 544, 544, 544, 544, 570, 570, 570, 570, 692, 692, 692, 692, 710, 710, 710, 710, 728, 728, 728, 728, 833, 833, 833, 833, 859, 859, 859, 859, 872, 872, 872, 872], "X": [33, 33, 56, 56, 56, 56, 65, 65, 68, 68, 92, 92, 109, 109, 109, 109, 115, 115, 117, 117, 126, 126, 133, 133, 134, 134, 153, 153, 155, 155, 169, 169, 178, 178, 181, 181, 194, 194, 196, 196, 217, 217, 225, 225, 253, 253, 258, 258, 266, 266, 274, 274, 275, 275, 282, 282, 294, 294, 296, 296, 431, 431, 433, 433, 450, 450, 450, 450, 454, 454, 458, 458, 473, 473, 475, 475, 544, 544, 549, 549, 566, 566, 568, 568, 678, 678, 691, 691, 711, 711, 712, 712, 732, 732, 732, 732, 835, 835, 838, 838, 855, 855, 862, 862, 868, 868, 873, 873], "R": [53, 53, 53, 53, 54, 54, 54, 54, 73, 73, 73, 73, 109, 109, 109, 109, 125, 125, 125, 125, 126, 126, 126, 126, 136, 136, 136, 136, 165, 165, 165, 165, 174, 174, 174, 174, 197, 197, 197, 197, 210, 210, 210, 210, 262, 262, 262, 262, 272, 272, 272, 272, 279, 279, 279, 279, 299, 299, 299, 299, 438, 438, 438, 438, 447, 447, 447, 447, 461, 461, 461, 461, 464, 464, 464, 464, 540, 540, 540, 540, 575, 575, 575, 575, 679, 679, 679, 679, 727, 727, 727, 727, 728, 728, 728, 728, 823, 823, 823, 823, 867, 867, 867, 867, 869, 869, 869, 869]}, "dispersion_cm-1": {"(ζ, 0, 0)": {"ζ = 0": [0, 0, 0, 47, 47, 47, 69, 69, 76, 76, 76, 93, 94, 101, 101, 101, 122, 122, 122, 128, 128, 129, 129, 129, 130, 131, 165, 165, "…", 859, 864, 864, 864, 866, 866, 867, 876], "ζ = 1/4*": [30, 31, 34, 35, 42, 64, 65, 71, 75, 77, 83, 91, 95, 98, 107, "…", 865, 866, 868, 870, 876], "ζ = 1/2": [33, 33, 56, 56, 56, 56, 65, 65, 68, 68, 92, 92, 109, 109, 109, 109, 115, 115, 117, 117, 126, 126, 133, 133, 134, 134, 153, 153, 155, 155, "…", 838, 838, 855, 855, 862, 862, 868, 868, 873, 873]}, "(ζ, ζ, 0)": {"ζ = 0": [0, 0, 0, 47, 47, 47, 69, 69, 76, 76, 76, 93, 94, 101, 101, 101, 122, 122, 122, 128, 128, 129, 129, 129, 130, 131, 165, 165, "…", 859, 864, 864, 864, 866, 866, 867, 876], "ζ = 1/4*": [25, 30, 41, 45, 54, 54, 72, 75, 75, 80, 80, 95, 99, 101, 104, "…", 865, 868, 870, 870, 875], "ζ = 1/2": [31, 31, 31, 31, 73, 73, 73, 73, 85, 85, 85, 85, 101, 101, 101, 101, 117, 117, 117, 117, 130, 130, 130, 130, 144, 144, 144, 144, 161, 161, 161, 161, 179, 179, 179, 179, 199, 199, 199, 199, 208, 208, 208, 208, 264, 264, 264, 264, 268, 268, 268, 268, 283, 283, 283, 283, 293, 293, 293, 293, "…", 710, 710, 710, 710, 728, 728, 728, 728, 833, 833, 833, 833, 859, 859, 859, 859, 872, 872, 872, 872]}, "(ζ, ζ, ζ)": {"ζ = 0": [0, 0, 0, 47, 47, 47, 69, 69, 76, 76, 76, 93, 94, 101, 101, 101, 122, 122, 122, 128, 128, 129, 129, 129, 130, 131, 165, 165, "…", 859, 864, 864, 864, 866, 866, 867, 876], "ζ = 1/4*": [37, 37, 39, 44, 44, 57, 71, 71, 74, 89, 89, 92, 101, 101, 101, 103, 112, 112, 118, 124, 124, 127, "…", 860, 867, 869, 869, 869, 874], "ζ = 1/2": [53, 53, 53, 53, 54, 54, 54, 54, 73, 73, 73, 73, 109, 109, 109, 109, 125, 125, 125, 125, 126, 126, 126, 126, 136, 136, 136, 136, 165, 165, 165, 165, 174, 174, 174, 174, 197, 197, 197, 197, 210, 210, 210, 210, 262, 262, 262, 262, 272, 272, 272, 272, 279, 279, 279, 279, 299, 299, 299, 299, "…", 727, 727, 727, 727, 728, 728, 728, 728, 823, 823, 823, 823, 867, 867, 867, 867, 869, 869, 869, 869]}}, "density_of_states": {"bin_width_cm-1": 50, "percent_of_modes": [4, 8, 14, 11, 4, 14, 0, 0, 7, 8, 3, 4, 0, 4, 7, 0, 4, 7]}, "mean_frequency_cm-1": 376, "mean_frequency_by_element_cm-1": {"Sn": 207, "Se": 250, "O": 446}, "debye_temperature_of_the_mean_frequency_K": 721, "widest_gap_cm-1": 121, "branch_groups": [{"branches": 60, "range_cm-1": [0, 309], "kinetic_energy_percent": {"O": 53, "Se": 30, "Sn": 17}}, {"branches": 16, "range_cm-1": [430, 483], "kinetic_energy_percent": {"O": 81, "Se": 11}}, {"branches": 8, "range_cm-1": [536, 575], "kinetic_energy_percent": {"O": 78, "Se": 18}}, {"branches": 12, "range_cm-1": [677, 738], "kinetic_energy_percent": {"O": 86, "Se": 14}}, {"branches": 4, "range_cm-1": [823, 839], "kinetic_energy_percent": {"O": 88, "Se": 12}}, {"branches": 8, "range_cm-1": [855, 876], "kinetic_energy_percent": {"O": 92}}], "zero_point_energy_meV_per_atom": 69.9, "vibrational_free_energy_meV_per_atom": {"50 K": 70, "100 K": 67, "200 K": 56, "298 K": 37, "600 K": -56, "1000 K": -233}, "vibrational_entropy_J_per_K_mol_atoms": {"50 K": 2.4, "100 K": 6.8, "200 K": 15.0, "298 K": 21.7, "600 K": 36.3, "1000 K": 48.3}, "isochoric_heat_capacity_J_per_K_mol_atoms": {"50 K": 4.2, "100 K": 8.9, "200 K": 14.9, "298 K": 18.5, "600 K": 22.7, "1000 K": 24.1}, "isochoric_specific_heat_at_298_K_J_per_g_K": 0.446, "mean_on_site_force_constant_N_per_m": {"Sn": 430, "Se": 537, "O": 251}, "rms_displacement_along_one_axis_at_298_K_Å": {"Sn": 0.086, "Se": 0.099, "O": 0.135}, "rms_displacement_along_one_axis_at_0_K_Å": {"Sn": 0.034, "Se": 0.041, "O": 0.066}}, "structure": {"cell": {"a": 8.226}, "sites": [["Sn", "4a", 0, 0, 0], ["Se", "8c", 0.3332, 0.3332, 0.3332], ["O", "24d", 0.0332, 0.7446, 0.465]], "relaxed_in": "r²SCAN", "starting_structure": "a calculated one from the Materials Project"}, "ground_state": {"method": "r²SCAN", "program": "dft", "energy_above_hull_meV_per_atom": 0, "magnetic_order": "none"}, "notes_on_the_results": {"notes": ["The optical frequencies at Γ are without the shift of the longitudinal modes, which takes none above the highest.", "The zone's boundary is listed only where a wave doubles the cell. The softest mode there has 40% of its kinetic energy on O, 30% on Se and 29% on Sn. O moves furthest."]}, "run_times": {"this_property": ["r²SCAN single point (36 atoms, 16 k-points): 20 s on 4 vCPUs (AMD EPYC).", "r²SCAN single point, 43 runs: from 13 s (36 atoms, 16 k-points) to 43 s (72 atoms, 2×2×2 k-mesh) on 16 vCPUs, summing to 18 min.", "r²SCAN DFPT permittivity and Born charges with their ground state (36 atoms, 3×3×3 k-mesh, further k-points of its own for the field's response): 24 s on 16 vCPUs (AMD EPYC).", "phonopy, phonon spectrum and thermal properties from given force constants (36 atoms): 4 s on 4 vCPUs (AMD EPYC).", "phonopy, phonon density of states from given force constants (36 atoms): 2 s on 4 vCPUs (AMD EPYC).", "phonopy, phonon dispersion from given force constants (36 atoms): 2 s on 4 vCPUs (AMD EPYC).", "Together these used 5.0 vCPU-hours."]}}